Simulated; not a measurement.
{"film": "amorphous InGaZnO₄ of low density (5.24 g/cm³)", "defect": "an oxygen vacancy", "method": "Plane-wave PAW DFT in VASP 6.6.1, with the potentials In_d, Ga_d_GW, Zn, O and H, at 450 eV, in a periodic amorphous cell of about 72 metal atoms, made self-consistent at the one k-point (¼, ¼, ¼). Each run begins with a rough one in PBEsol, which in a charged cell gives a BRMIX warning, as it starts from neutral atoms. Every run is a single point at a structure that r²SCAN relaxed in our DFT code, in a cell that a learned potential had quenched. A defect's structure is a minimum from a search about one site. It needn't be the lowest there, nor its charge the stable one. The cell has one defect for about 100 O, and a uniform background cancels any charge. Its O are matched to the perfect film's by the least movement, which also names any vacant site, and a distance from the defect is from the nearest of that site and its H. r²SCAN and LAK are meta-GGAs, and HSE06 is a screened hybrid. A quadrupole coupling, as NMR sees it, is C_Q = eQV_zz/h, where V_zz is the largest principal value in size of the electric field gradient at the nucleus, with the atoms at rest and no spin. η is that tensor's asymmetry, from 0 to 1, and near 1 the sign of C_Q means little. Q is 2.85783 for ²H, −25.58 for ¹⁷O, 772 for ¹¹⁵In, 107 for ⁷¹Ga and 122 for ⁶⁷Zn, in mb (Pyykkö, Mol. Phys. 116, 1328, 2018), the last good to 8%. The cores are frozen, so their polarisation is left out. The atoms described are any H, any hydroxyl's O, the nearest metal to any H on metal and, where electrons are trapped, the nearby metal or pair of metals whose spheres gain most s electrons in r²SCAN. Beside an H, those must also match the metals that hold the electrons in our DFT code. If that leaves no O or no metal, the most changed one is added, which is that within 4 Å whose 1s level the defect moves most, up or down. In, Ga and Zn count as bonded to O within 2.65, 2.35 and 2.5 Å, and to H within 2.45, 2.2 and 2.25, and H to O within 1.3.", "film's_making": "The film is modelled by 8 cubic, periodic and stoichiometric cells of 168 atoms, with no surface and no hydrogen of their own. A learned potential cooled each from a melt, at 10 K/ps from 1,900 to 700 K, in a swollen box that it then released, which left it less dense, with wider voids. r²SCAN relaxed the cells to zero pressure, though a cube keeps a shear stress of about 1 GPa, and aged them: it put a vacancy (neutral, and +2) or a proton at each O, or a hydride beside each metal atom, relaxed, undid that and relaxed again, and kept any form that was over 0.04 eV lower with no O–O or metal–metal bond. A wider search can still find lower ones. A sputtered or ALD film isn't made so, and its structure may differ.", "known_errors": "Against PySCF's r²SCAN with all electrons in 11 small molecules, the gradients at In, Ga and Zn were on average 10 to 12% too small with the usual potentials, and 2 to 4% with semicore ones, which free the next s and p shells. With either they were about 4% too small at O, and 3% too large at H. In four cells of amorphous InGaZnO₄, semicore potentials raised In's by 10%, Ga's by 9% and Zn's by 4%. No value here is corrected for that. In five defects' cells with the usual potentials, a cutoff of 600 eV or four k-points moved an element's in r²SCAN by under 1% on average. No larger cell was tried, and no second code has repeated a film.", "lab_check": "Against seven measured couplings of Zn, Ga and O in crystalline oxides and hydroxides, r²SCAN's median miss was 20%, which misses our bar of 15%, LAK's 20% and HSE06's 18%. r²SCAN's were 20 to 26% too small at three Ga, 43% at the one Zn, and up to 17% too large at three O. With semicore potentials, which we tried afterwards, its median miss was 18%. We found none at In or H, or in a film.", "series": "Quadrupole couplings: oxygen vacancies in amorphous InGaZnO₄ of low density (5.24 g/cm³)", "cell": {"name": "cell 5, site 98", "atoms_with_no_defect": "In24 Ga24 Zn24 O96", "side_Å": 13.19, "film's_density_g/cm³": 5.24}, "charge": "0", "metals_about_the_vacant_site_in_the_perfect_film": "InGaZn", "atoms_within_4_Å_of_the_defect_or_described_below,_by_their_numbers_in_this_cell,_xyz_in_Å": "the vacant site: 0.00 0.00 0.00; Ga 32: -1.32 -0.12 -0.61; Zn 48: -0.33 0.33 1.65; In 0: 1.13 0.72 -1.85; O 145: -0.69 -0.26 -2.43; O 88: 0.47 2.51 -0.90; O 121: -1.81 -1.97 -0.61; O 141: 1.03 -2.68 0.42; O 128: -2.53 1.30 -0.86; O 134: 1.02 1.50 2.36; Zn 57: -1.79 -1.97 1.36; O 98: -0.36 -1.53 2.59; Zn 71: 1.06 2.89 1.03; O 97: -1.91 1.31 2.31; In 20: -0.37 -2.52 -2.07; O 154: 1.64 -1.90 -2.21; Ga 30: 1.29 -2.36 2.19; O 158: 3.07 1.10 -1.39; Ga 24: 2.43 -2.57 -0.67; In 21: -1.70 3.15 -0.46; O 164: -3.50 -0.95 1.67", "about_this_form": ["This form is a minimum in r²SCAN, but not in HSE06. Relaxing it in HSE06 in our DFT code led to another structure, with a move of 0.6 Å. All values here, HSE06's included, are at r²SCAN's structure.", "In r²SCAN this form's highest filled level lies 0.3 to 0.7 eV under the conduction edge. "], "nuclei": [{"nucleus": "¹⁷O of atom 128", "is": "the most changed O within 4 Å", "neighbours_(and_how_many_O_each_metal_has)": "Ga at 1.84 Å (4 O), Ga at 1.88 Å (3 O), In at 2.07 Å (5 O)", "from_the_defect_Å": 2.97, "in_the_perfect_film": "Ga at 1.81 Å (4 O), Ga at 1.85 Å (4 O), In at 2.08 Å (5 O)", "moved_from_there_Å": 0.07, "in_the_perfect_film_in_r²SCAN": {"C_Q_MHz": 5.8, "η": 0.4}, "C_Q_MHz": {"r²SCAN": 5.29, "LAK": 4.96, "HSE06": 5.5}, "η": {"r²SCAN": 0.34, "LAK": 0.36, "HSE06": 0.35}}, {"nucleus": "⁷¹Ga of atom 32", "is": "a metal with a share of the trapped electrons", "neighbours": "O at 1.88, 1.91 and 1.93 Å; nearest metal Zn at 2.51 Å", "from_the_defect_Å": 1.46, "in_the_perfect_film": "O at 1.81, 1.85, 1.85 and 1.86 Å; nearest metal Zn at 2.89 Å", "moved_from_there_Å": 0.42, "s_electrons_gained_in_r²SCAN": 0.11, "in_the_perfect_film_in_r²SCAN": {"C_Q_MHz": -14.4, "η": 0.47}, "C_Q_MHz": {"r²SCAN": 20.5, "LAK": 21.0, "HSE06": 21.4}, "η": {"r²SCAN": 0.47, "LAK": 0.58, "HSE06": 0.52}}, {"nucleus": "⁶⁷Zn of atom 48", "is": "a metal with a share of the trapped electrons", "neighbours": "O at 1.93, 1.97 and 2.09 Å; nearest metal Ga at 2.51 Å", "from_the_defect_Å": 1.72, "in_the_perfect_film": "O at 1.93, 1.95, 1.95 and 2.01 Å; nearest metal Zn at 2.85 Å", "moved_from_there_Å": 0.29, "s_electrons_gained_in_r²SCAN": 0.06, "in_the_perfect_film_in_r²SCAN": {"C_Q_MHz": 10.5, "η": 0.9}, "C_Q_MHz": {"r²SCAN": -15.0, "LAK": -15.3, "HSE06": -16.0}, "η": {"r²SCAN": 0.69, "LAK": 0.65, "HSE06": 0.66}}], "other_atoms_within_4_Å": {"columns": "the atom (and its neighbours), its distance from the defect in Å, C_Q in MHz in the perfect film in r²SCAN, the same here in r²SCAN, LAK and HSE06, and η here in r²SCAN", "rows": ["In 0 (4 O, was 5 O) 2.28 -244 389 383 410 0.47", "O 145 (In3Ga) 2.54 2.29 -3.76 -3.56 -3.84 0.70", "O 88 (In2Zn2) 2.71 -1.93 -2.11 -1.95 -2.29 0.78", "O 121 (In2GaZn) 2.74 4.12 4.02 3.70 4.23 0.47", "O 141 (Ga2) 2.90 5.04 4.64 4.31 4.85 0.65", "O 134 (Zn3) 2.98 -3.08 3.19 2.87 3.32 0.97", "Zn 57 (4 O) 2.99 -19.7 -16.5 -16.8 -17.3 0.59", "O 98 (GaZn3) 3.03 2.35 2.91 2.73 2.98 0.54", "Zn 71 (4 O) 3.25 20.4 20.7 21.2 21.3 0.42", "O 97 (InGaZn) 3.27 4.74 5.01 4.59 5.21 0.36", "In 20 (5 O) 3.28 -155 -148 -146 -156 0.64", "O 154 (In2Ga) 3.35 3.40 3.20 2.93 3.41 0.15", "Ga 30 (4 O) 3.47 12.1 11.4 11.4 11.8 0.65", "O 158 (InGaZn) 3.55 -3.40 -3.86 -3.48 -4.07 0.74", "Ga 24 (4 O) 3.59 -14.7 -14.5 -14.3 -15.1 0.32", "In 21 (5 O) 3.60 -168 -168 -166 -178 0.89", "O 164 (InGaZn) 3.99 3.77 3.74 3.41 3.96 0.70"]}, "run_times": ["r²SCAN ground state, with core levels and field gradients, in VASP, 2 runs (167 to 168 atoms): 764 to 907 s each on 16 vCPUs (AMD EPYC, Intel Xeon).", "LAK ground state, with core levels and field gradients, in VASP (167 atoms): 695 s on 16 vCPUs (Intel Xeon).", "HSE06 ground state, with core levels and field gradients, in VASP (167 atoms): 3,226 s on 16 vCPUs (AMD EPYC)."]}